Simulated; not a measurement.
{"formula": "TlHgCl3", "space_group": "Pnma", "property": "relaxed structure and ground state", "method": {"name": "RPBE", "program": "dft", "in_general": "The crystal is relaxed with density functional theory in a plane-wave PAW code, using RPBE, a GGA functional, with spin. DFT starts from a learned potential's guess (PET-MAD or PET-OMat) where that lies near the starting structure, and from the starting structure too where the guess goes far. A few collinear magnetic orders are tried wherever a moment survives, and the relaxation keeps the starting symmetry unless such an order lowers it. All this is at 0 K, for perfectly ordered crystals, without zero-point energy, spin–orbit coupling, a Hubbard U or long-range dispersion forces.", "caveats": ["Spin–orbit coupling, which is left out, may narrow this gap. In our tests on 202 insulators with thallium, pooled over methods from PBE and r²SCAN to hybrids and G₀W₀, it took 0.15 eV off the gap in the median, and up to 1.0."]}, "values": {"volume_Å3_per_atom": 43.62, "density_g_per_cm3": 3.89, "formation_energy_eV_per_atom": -0.794, "band_gap_eV": 2.97, "least_direct_gap_eV": 2.97, "magnetic_order": "none"}, "structure": {"cell": {"a": 11.516, "b": 4.875, "c": 15.539}, "sites": [["Tl", "4c", 0.0094, 0.25, 0.1273], ["Hg", "4c", 0.3301, 0.25, 0.9695], ["Cl", "4c", 0.2466, 0.25, 0.8334], ["Cl", "4c", 0.3637, 0.25, 0.535], ["Cl", "4c", 0.4293, 0.25, 0.0994]], "relaxed_in": "RPBE", "starting_structure": "a calculated one from the Materials Project", "before_relaxation": {"space_group": "Pnma", "cell": {"a": 9.248, "b": 4.37, "c": 14.073}, "sites": [["Tl", "4c", 0.048, 0.25, 0.1662], ["Hg", "4c", 0.3273, 0.25, 0.9534], ["Cl", "4c", 0.2277, 0.25, 0.7953], ["Cl", "4c", 0.3445, 0.25, 0.5162], ["Cl", "4c", 0.4571, 0.25, 0.1034]]}}, "notes_on_the_results": {"notes": ["Relaxed TlHgCl₃: space group Pnma, 20 atoms in the primitive cell, 43.62 Å³ per atom, 3.89 g/cm³", "Neighbours: Tl has 3 Cl (1 at 3.03 and 2 at 3.18 Å) [distorted TlCl₃ trigonal pyramid]. Hg has 2 Cl at 2.32 Å (175° apart) [2 more Cl at 3.46 Å]. Cl1 has 1 Hg at 2.32 Å. Cl2 has 3 Tl (1 at 3.03 and 2 at 3.18 Å). Cl3 has 1 Hg at 2.32 Å.", "The strongest bonds, judged by their lengths, form chains and separate HgCl₂ groups, and the shortest contact between those is Hg–Cl at 3.46 Å.", "DFT ends in this structure from a learned potential's guess, which lay near the starting structure.", "Formation energy: −0.794 eV per atom, from hcp Tl (space group P6_3/mmc), fcc Hg (space group Fm-3m, not its usual form) and Cl₂ molecules.", "Magnetism: no moments survive from a start with parallel spins.", "Band gap (RPBE): 2.97 eV, direct, at the zone-boundary point k = (0.5, 0, 0.5). The valence bands are as high at Γ, to within 0.01 eV. Spin–orbit coupling, which is left out, may narrow this gap. In our tests on 202 insulators with thallium, pooled over methods from PBE and r²SCAN to hybrids and G₀W₀, it took 0.15 eV off the gap in the median, and up to 1.0. Here k is in the reciprocal axes of the conventional cell."]}, "run_times": {"this_calculation": ["RPBE single point (20 atoms, 16 k-points, spin-polarised): 13 s on 4 vCPUs (AMD EPYC).", "RPBE relaxation, 2 runs (20 atoms): 11 s (12 k-points, 2 steps) and 41 s (16 k-points, 12 steps) on 4 vCPUs (AMD EPYC).", "RPBE relaxation (20 atoms, 48 k-points, 2 steps): 11 s on 16 vCPUs (AMD EPYC).", "RPBE single point with band energies (20 atoms, 12 k-points, bands at 37 k-points): 9 s on 16 vCPUs (AMD EPYC).", "RPBE single point with band energies, 2 runs (20 atoms, 12 k-points): 10 s (bands at 7 k-points) and 13 s (bands at 17 k-points) on 4 vCPUs (AMD EPYC).", "Together these used 11 vCPU-minutes."]}}